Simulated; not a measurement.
{"formula": "CrPd8Pt2", "space_group": "C2/m", "property": "plasma frequency and Fermi velocity", "method": {"name": "r²SCAN", "program": "The DFT code and BoltzTraP2 26.3.1", "known_error": "In our tests on 28 metals, its plasma frequencies missed the measured ones by 13% in the median and were mostly too high, most of all in the magnets Fe and FeSn, at 1.7 and 2.6 times the measured."}, "notes": ["BoltzTraP2 interpolated the bands from 15940 irreducible k-points. The sums over the Fermi surface are at 300 K, without spin–orbit coupling. The plasma frequency is Drude's, unscreened. All electrons are taken to have one mean free path λ, which isn't calculated. Correlations that make electrons heavier are left out.", "These are the figures of the magnetic order that is given, and can change much with that order.", "The remaining notes are on the crystal's structure and ground state.", "r²SCAN puts the magnetic metals Cr, Fe and Co too low in energy beside many of their compounds, so one that has been made can seem unstable, most of all where that element is among its competing phases.", "r²SCAN can give a metal moments that are too large, or that the real one lacks, and can choose the wrong order."], "structure": {"cell": {"a": 14.104, "b": 3.903, "c": 6.15, "beta": 104.74}, "sites": [["Cr", "2a", 0, 0, 0], ["Pd", "4i", 0.0898, 0, 0.4493], ["Pd", "4i", 0.1805, 0, 0.9077], ["Pd", "4i", 0.3653, 0, 0.822], ["Pd", "4i", 0.4554, 0, 0.2686], ["Pt", "4i", 0.2735, 0, 0.3656]], "relaxed_in": "r²SCAN", "starting_structure": "a calculated one from the Alexandria database"}, "values": {"plasma_frequency_eV": 4.41, "rms_fermi_velocity_1e5_m_per_s": 2.79, "resistivity_times_mean_free_path_1e-16_ohm_m2": 8.88, "lowest_plasma_frequency_eV": 4.29, "highest_plasma_frequency_eV": 4.59, "resistivity_times_mean_free_path_along_best_axis_1e-16_ohm_m2": 8.38, "resistivity_times_mean_free_path_along_worst_axis_1e-16_ohm_m2": 9.7, "spin_polarisation_of_current_percent": 6}, "ground_state": {"method": "r²SCAN", "program": "dft", "energy_above_hull_meV_per_atom": 37, "magnetic_order": "ferromagnetic"}, "notes_on_the_results": {"notes": ["The plasma frequency is 4.59 eV at 32° from the normal to the ab plane, 4.34 along b and 4.29 at 11° from [10−1], with a root mean square of 4.41.", "The resistivity times λ is 8.38 × 10⁻¹⁶ Ω m² at 26° from [101], 8.66 along b and 9.70 at 18° from [10−1], with a harmonic mean of 8.88.", "The mean plasma frequency is 3.21 eV for the majority spin and 3.02 eV for the minority spin, which add in squares. In these sums the two spins have 1.10 and 0.32 states per eV and atom, with root-mean-square velocities of 2.31 and 4.01 × 10⁵ m/s. With one relaxation time, the current's spin polarisation is 6%, in favour of the majority spin."]}, "run_times": {"this_property": ["r²SCAN single point with band energies, 80 runs (11 atoms, 600 k-points, spin-polarised): from 33 s (bands at 380 k-points) to 2.7 min (bands at 367 k-points) on 16 vCPUs, summing to 64 min.", "BoltzTraP2, band interpolation and Boltzmann transport, 4 runs (11 atoms): from 11 s (21 bands, 128 irreducible k-points) to 51 s (22 bands, 2,740 irreducible k-points) on 4 vCPUs (AMD EPYC), summing to 89 s.", "BoltzTraP2, band interpolation and Boltzmann transport, 2 runs (11 atoms, 22 bands): 5.0 min (7,352 irreducible k-points) and 16 min (15,940 irreducible k-points) on 32 vCPUs.", "Together these used 28 vCPU-hours."]}}